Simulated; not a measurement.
{"formula": "LaAlSi2", "space_group": "P-3m1", "property": "relaxed structure and formation energy", "method": {"name": "r²SCAN", "program": "dft", "known_error": "On alloys and other crystals with few anions or none in our tests, it missed measured formation enthalpies by 0.05 eV per atom and volumes by 1.5% on average."}, "notes": ["A learned potential took the relaxation's first steps, and DFT finished it. No distortion of lower symmetry was looked for, except any that an order of spins or orbitals brings, so the crystal may be unstable against one.", "The hull is built from a list of measured and predicted phases of these elements, in the same method. Most of those were relaxed by a learned potential and then loosely by DFT, which in a few left the potential's cell as it was.", "The states at the Fermi level are averaged over about 0.1 eV.", "A label such as Si1 counts that element's sites, in the structure's order.", "The formation energy is relative to double hcp La, fcc Al and diamond Si.", "Our list of phases has no other structure of this formula, so none was compared."], "values": {"formation_energy_eV_per_atom": -0.564, "energy_above_hull_meV_per_atom": 0, "cohesive_energy_eV_per_atom": 4.78, "band_gap_eV": 0.0, "states_at_fermi_level_per_eV_per_atom": 0.29, "unenhanced_sommerfeld_coefficient_mJ_per_K2_per_mol_of_atoms": 0.67, "density_g_per_cm3": 4.24, "volume_Å3_per_atom": 21.74, "magnetic_order": "none", "dimensions_of_bonding": 3, "is_polar": false, "nearest_neighbours_Å": {"Si–Si": 2.41, "Al–Si": 2.51, "La–Si": 3.15}, "neighbours": {"La": "9 Si (3 at 3.15, 3 at 3.17 and 3 at 3.25 Å) and 3 Al at 3.64 Å", "Al": "4 Si (3 at 2.51 and 1 at 2.55 Å), 3 Al at 3.04 Å and 3 La at 3.64 Å", "Si1": "3 Si at 2.41 Å and 6 La (3 at 3.17 and 3 at 3.25 Å)", "Si2": "4 Al (3 at 2.51 and 1 at 2.55 Å) and 3 La at 3.15 Å"}, "lowest_mixture_of_other_formulas": [{"formula": "LaAlSi", "space_group": "I4_1md", "share_of_atoms": 0.75, "formation_energy_eV_per_atom": -0.745, "structure_is_from": "the Materials Project"}, {"formula": "Si", "share_of_atoms": 0.25}], "energy_above_that_mixture_meV_per_atom": -5}, "measured": ["Measured at an unlisted temperature: a = 4.196 Å and c = 11.437 Å (Zeitschrift für Naturforschung B 56, 620, 2001; COD 7222181). The relaxed volume is 0.2% smaller. In the measured cell, the relaxed fractional coordinates put every atom within 0.04 Å of its measured place.", "Measured: volume 21.80 Å³/atom (diffraction)."], "structure": {"cell": {"a": 4.173, "c": 11.534}, "sites": [["La", "2c", 0, 0, 0.1833], ["Al", "2d", "1/3", "2/3", 0.4196], ["Si", "2d", "1/3", "2/3", 0.0053], ["Si", "2d", "1/3", "2/3", 0.6409]], "relaxed_in": "r²SCAN", "before_relaxation": {"source": "a measured one from the Crystallography Open Database", "space_group": "P-3m1", "cell": {"a": 4.196, "c": 11.437}, "sites": [["La", "2c", 0, 0, 0.1867], ["Al", "2d", "1/3", "2/3", 0.417], ["Si", "2d", "1/3", "2/3", 0.0065], ["Si", "2d", "1/3", "2/3", 0.6407]]}}, "notes_on_the_results": {"notes": ["The relaxed crystal is itself among the listed phases, one from the Materials Project, and the Materials Project or the COD lists a sample in its space group.", "No moments survive from a start with parallel spins.", "Its electrons could fill whole bands, but these overlap the next by at least 1.51 eV."]}, "run_times": {"relaxation_and_ground_state": ["r²SCAN single point, 4 runs (8 atoms): from 2 s (225 k-points, light settings) to 11 s (225 k-points, spin-polarised, light settings) on 4 vCPUs, summing to 25 s.", "r²SCAN relaxation (8 atoms, 243 k-points, 5 steps): 40 s on 4 vCPUs (AMD EPYC 7R43).", "r²SCAN single point with band energies (8 atoms, 400 k-points, bands at 166 k-points): 15 s on 4 vCPUs (Intel Xeon 6975P-C).", "Together these used 5.3 vCPU-minutes."]}}